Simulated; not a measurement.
{"formula": "PtInGe", "space_group": "P4/nmm", "property": "relaxed structure and formation energy", "method": {"name": "r²SCAN", "program": "our DFT code", "known_error": "On alloys and other crystals with few anions or none in our tests, it missed measured formation enthalpies by 0.05 eV per atom and volumes by 1.5% on average. Its competing phases and elements may have used any of our builds. Put on one zero, their energies agreed within 0.13 meV per atom in nine of ten, but about one magnetic run in fifty ended in another state."}, "notes": ["A learned potential took the relaxation's first steps, and DFT finished it. No distortion of lower symmetry was looked for, except any that an order of spins or orbitals brings, so the crystal may be unstable against one.", "The values with spin–orbit coupling rest on a further run, with no atom moved. All the others leave it out. In our tests on six compounds, our DFT code and VASP differed by 0.01 eV per atom on average in the coupling's effect on the formation energy.", "The hull is built from a list of measured and predicted phases of these elements, in the same method. Most of those were relaxed by a learned potential and then loosely by DFT, which in a few left the potential's cell as it was.", "In our tests the cohesive energies of 22 transition metals missed by 0.4 eV per atom on average, and a compound carries its elements' errors in proportion.", "The states at the Fermi level are averaged over about 0.1 eV.", "The formation energy is relative to fcc Pt, tetragonal In and diamond Ge.", "Our list of phases has no other structure of this formula, so none was compared."], "values": {"formation_energy_eV_per_atom": -0.45, "energy_above_hull_meV_per_atom": 24, "cohesive_energy_eV_per_atom": 4.44, "band_gap_eV": 0.0, "states_at_fermi_level_per_eV_per_atom": 0.33, "unenhanced_sommerfeld_coefficient_mJ_per_K2_per_mol_of_atoms": 0.77, "density_g_per_cm3": 10.62, "volume_Å3_per_atom": 19.94, "magnetic_order": "none", "formation_energy_with_spin_orbit_eV_per_atom": -0.436, "band_gap_with_spin_orbit_eV": 0.0, "states_at_fermi_level_with_spin_orbit_per_eV_per_atom": 0.34, "dimensions_of_bonding": 3, "is_polar": false, "nearest_neighbours_Å": {"Pt–Ge": 2.58, "Pt–In": 2.8}, "neighbours": {"Pt": "4 Ge at 2.58 Å and 4 In at 2.80 Å", "In": "4 Pt at 2.80 Å, 2 Ge at 3.08 Å and 4 In at 3.11 Å", "Ge": "4 Pt at 2.58 Å and 2 In at 3.08 Å"}, "shortest_distances_of_other_pairs_Å": {"Ge–Ge": 3.11}, "lowest_mixture_of_other_formulas": [{"formula": "PtIn2", "space_group": "Fm-3m", "share_of_atoms": 0.5, "formation_energy_eV_per_atom": -0.608, "structure_is_from": "the Materials Project"}, {"formula": "Pt2Ge3", "space_group": "Pnma", "share_of_atoms": 0.417, "formation_energy_eV_per_atom": -0.408, "structure_is_from": "the Materials Project"}, {"formula": "Ge", "share_of_atoms": 0.083}], "energy_above_that_mixture_meV_per_atom": 24}, "structure": {"origin_choice": 2, "cell": {"a": 4.404, "c": 6.167}, "sites": [["Pt", "2c", 0.25, 0.25, 0.2812], ["In", "2a", 0.75, 0.25, 0], ["Ge", "2b", 0.75, 0.25, 0.5]], "relaxed_in": "r²SCAN", "before_relaxation": {"source": "a calculated one from the Alexandria database", "space_group": "P4/nmm", "origin_choice": 2, "cell": {"a": 4.445, "c": 6.254}, "sites": [["Pt", "2c", 0.25, 0.25, 0.2794], ["In", "2a", 0.75, 0.25, 0], ["Ge", "2b", 0.75, 0.25, 0.5]]}}, "notes_on_the_results": {"notes": ["The relaxed crystal is itself among the listed phases, one from Alexandria.", "No lower state came from starting with parallel spins."]}, "run_times": {"relaxation_and_ground_state": ["The learned potential PET-MAD, first guess at the structure, which DFT may not use (6 atoms): 17 s on 4 vCPUs (AMD EPYC).", "Our DFT code, r²SCAN single point, 5 runs (6 atoms): from 6 s (256 k-points, light settings) to 14 s (256 k-points, spin-polarised, light settings) on 4 vCPUs, summing to 51 s.", "Our DFT code, r²SCAN relaxation, 2 runs (6 atoms): 12 s (288 k-points, 5 steps) and 12 s (720 k-points, 4 steps) on 4 vCPUs (Intel Xeon 6975P-C).", "Our DFT code, r²SCAN single point with band energies (6 atoms, 392 k-points, bands at 186 k-points): 17 s on 4 vCPUs (Intel Xeon).", "Our DFT code, r²SCAN single point with density of states (6 atoms, 245 k-points, 1,960-point k-mesh for the density of states): 9 s on 4 vCPUs (AMD EPYC).", "Our DFT code, r²SCAN+SOC single point with density of states (6 atoms, 245 k-points, 1,960-point k-mesh for the density of states): 84 s on 4 vCPUs (Intel Xeon Platinum 8375C).", "Together these used 13 vCPU-minutes."]}}